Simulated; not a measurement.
{"formula": "InBF4", "space_group": "Pnma", "property": "vacancy", "of": {"defect": "B vacancy", "charge": 0}, "method": {"name": "r²SCAN supercell, relaxed in a fixed cell", "program": "dft", "known_error": "In 25 pure metals the vacancy's energy was 0.3 eV from the measured one on average and up to 1.1 eV off, and five vacancies other than O's in compounds with a gap were 0.2 to 1.1 eV too low; no alloy or metallic compound was checked, and of magnetic compounds only two oxides, whose O vacancies were 0.3 and 0.9 eV too high."}, "notes": ["Only the neutral defect was calculated, though in a crystal with a gap a charged one may cost less.", "The remaining notes are on the crystal's structure and ground state.", "The gap of a halide in r²SCAN is typically 25 to 35% too narrow, by our tests."], "structure": {"cell": {"a": 9.054, "b": 5.606, "c": 7.282}, "sites": [["In", "4c", 0.184, 0.25, 0.1697], ["B", "4c", 0.0694, 0.25, 0.6844], ["F", "4c", 0.1858, 0.25, 0.557], ["F", "4c", 0.4333, 0.25, 0.9038], ["F", "8d", 0.0821, 0.0458, 0.7967]], "relaxed_in": "r²SCAN", "starting_structure": "a measured one from the Crystallography Open Database"}, "values": {"formation_energy_with_its_atom_put_in_its_element_eV": null, "element_as": null, "change_of_net_moment_muB": null}, "ground_state": {"method": "r²SCAN", "program": "dft", "energy_above_hull_meV_per_atom": 0, "magnetic_order": "none"}, "notes_on_the_results": {"notes": ["Its energy isn't settled. Of the 60 atoms over 5.5 Å away, it moves 4 by more than the 0.5 Å that is allowed. The largest such move is F's 1.13 Å, so the supercell may be too small for it, or the crystal unstable. In a supercell of 96 atoms that repeats every 11.6 Å, the calculation gave 3.98 eV for the vacancy, against α-rhombohedral B (space group R-3m). The cell's net moment changed by 1.00 μB. A lone vacancy's energy in this crystal may be very different, so nothing here counts as a value. A learned potential (PET-OMat) gave DFT its first guess. Four further starting structures for DFT had a new bond between two of the vacancy's anions. Those gave no clearly lower form."]}, "run_times": {"this_property": ["The learned potential PET-OMat, relaxations of a supercell with a vacancy (95 atoms, 1 defect position): 6.0 min on 16 vCPUs (AMD EPYC).", "r²SCAN relaxation in a fixed cell, 13 runs (4 k-points): from 58 s (96 atoms, 11 steps) to 6.0 min (95 atoms, 27 steps) on 16 vCPUs, summing to 28 min.", "r²SCAN single point, 15 runs: from 31 s (95 atoms, 4 k-points, spin-polarised) to 4.8 min (95 atoms, 16 k-points, spin-polarised) on 16 vCPUs, summing to 14 min.", "r²SCAN single point, 2 runs (24 atoms): 9 s (16 k-points) and 20 s (64 k-points) on 4 vCPUs (AMD EPYC).", "Together these used 13 vCPU-hours.", "Its runs, timed or not, include those on the perfect crystal, but not any shared ones behind its element's energy."]}}